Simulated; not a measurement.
{"formula": "Fr2PoCl6", "space_group": "Fm-3m", "property": "orbital make-up of the electronic states", "method": {"name": "r²SCAN+rVV10, with Löwdin's projections of the states", "program": "our DFT code", "known_error": "In our tests on 61 crystals, our DFT code and VASP agreed within 0.05 eV on a centre and 1 point on a share nine times in ten, but another choice of orbitals often changes a share by 10 to 60% of itself, and typically moves a centre by 0.1 eV, or by 0.3 for an early metal's d and 0.7 for a metal's p."}, "notes": ["Our DFT code projects the states on free atoms' orbitals, made orthogonal by Löwdin's method, and our own script averages over energy, so counts and shares are approximate.", "A shell's centre is the mean energy of the middle 80% of its filled states, over all its element's atoms, and its marks are the means around their 10% and 90% points. Its count includes its share of the bonds, so a formally empty shell has one too.", "Energies are from the valence-band top, and states are counted down to −17 eV. A shell may have gaps between its marks, so its centre is a mean and needn't be a level. Weight in a distant band can pull a mark far out, and the centre too.", "The shares of the highest filled and the lowest empty state are means over any states that are degenerate with them. Those within 0.3 eV can differ, since a flatter band nearby can outweigh that state.", "The rest of the states lies in shells that aren't named, such as most elements' outer s, or in no orbital, as between the atoms. Most metals' empty p shells aren't projected on, so their neighbours' counts and shares take in part of that weight.", "These states are calculated without spin–orbit coupling, which would split Po 6p.", "The remaining notes are on the crystal's structure and ground state.", "Nearly all the compounds of Fr and Po from which the hull is built are copies of like elements' compounds, so a missing competing phase is likelier than usual.", "Without spin–orbit coupling, the gap in r²SCAN+rVV10 of a compound of Pb, Bi or Po can be far wider than the real one, as it is in PbTe and Bi₂Te₃.", "With spin–orbit coupling a gap in r²SCAN+rVV10 is usually too narrow, so it needn't be nearer the real one than the gap without."], "values": {"filled_shells": {"Po 6p": {"electrons_per_atom": 2.5, "centre_eV": null, "lower_mark_eV": null, "upper_mark_eV": -3.7}, "Cl 3p": {"electrons_per_atom": 5.5, "centre_eV": -1.42, "lower_mark_eV": -3.5, "upper_mark_eV": -0.6}}, "shares_within_0.3_eV_of_the_valence_band_top_percent": {"Cl 3p": 88, "the rest": 12}, "shares_within_0.3_eV_of_the_conduction_band_bottom_percent": {"Po 6p": 56, "Cl 3p": 34, "the rest": 10}, "shares_of_the_highest_filled_state_percent": {"Cl 3p": 88, "the rest": 12}, "shares_of_the_lowest_empty_state_percent": {"Po 6p": 57, "Cl 3p": 32, "the rest": 11}}, "structure": {"cell": {"a": 10.579}, "sites": [["Fr", "8c", 0.25, 0.25, 0.25], ["Po", "4a", 0, 0, 0], ["Cl", "24e", 0.2469, 0, 0]], "relaxed_in": "r²SCAN+rVV10", "starting_structure": "a guess, made by putting other elements into another crystal's structure, with its cell estimated from like compounds, by learned potentials and a fit to DFT's volumes"}, "ground_state": {"method": "r²SCAN+rVV10", "program": "our DFT code", "energy_above_hull_meV_per_atom": 0, "magnetic_order": "none"}, "notes_on_the_results": {"notes": ["Part of Po 6p lies far down, among the s bands, which pull its lower mark down to −14.0 eV, and can pull its centre too, which comes out at −5.06 eV, so neither is given as a value."]}, "run_times": {"this_property": ["Our DFT code, r²SCAN+rVV10 single point with density of states (9 atoms, 4×4×4 k-mesh, 9×9×9 k-mesh for the density of states): 15 s on 16 vCPUs (Intel Xeon)."]}}